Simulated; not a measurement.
{"formula": "KPu(PO4)2", "space_group": "C2/m", "property": "magnetic ordering temperature, exchange couplings and magnons", "method": {"name": "r²SCAN+U (U = 1 eV on Pu) fit to collinear orders' energies, with a classical Monte Carlo", "program": "The DFT code and UppASD 6.0.2", "known_error": "Our tests had too few crystals with such spins to give its error."}, "notes": ["These values belong to the calculated collinear order, which may well not be the real one, and another order would have others.", "The couplings are from the energies of collinear orders, with the relaxed crystal held. 10 runs were made, in cells of up to 24 atoms. The k-meshes have 24 to 36 points.", "The Curie–Weiss temperature is much rougher than an ordering temperature, and can have the wrong sign where couplings compete.", "With the same couplings, quantum spins S would have mean-field and Curie–Weiss temperatures (S + 1)/S times as large as these classical ones.", "With a U the couplings and magnons may still be too strong. Classical spins order too low, which can hide that in the temperature.", "The remaining notes are on the crystal's structure and ground state.", "r²SCAN+U can choose the wrong magnetic order, or give one to a crystal that really has none."], "caution": "Some of these results are doubtful; see the notes after them.", "values": {"curie_temperature_K": null}, "structure": {"cell": {"a": 8.532, "b": 5.494, "c": 8.151, "beta": 93.42}, "sites": [["K", "2a", 0, 0, 0], ["Pu", "2c", 0, 0, 0.5], ["P", "4i", 0.3667, 0, 0.7142], ["O", "4i", 0.2442, 0, 0.5629], ["O", "4i", 0.2999, 0, 0.8773], ["O", "8j", 0.0283, 0.2713, 0.3128]], "relaxed_in": "r²SCAN+U (U = 1 eV on Pu)", "starting_structure": "a calculated one from the Alexandria database"}, "ground_state": {"method": "r²SCAN+U", "program": "dft", "energy_above_hull_meV_per_atom": 67, "magnetic_order": "ferromagnetic", "kind_of_order_is_decided_in_this_method": false}, "notes_on_the_results": {"notes": ["Because of the f moments of Pu, none of the figures below is given as a value.", "They are fitted to E = −Σ J e·e over pairs of unit vectors, so a positive J favours parallel spins. There are 4 couplings, out to 9.4 Å, which take in those of longer bonds. Of the couplings, 1 is too small to tell from none, and taken as none. The fit has no separate term for 2 bonds within that reach, the shortest at 8.53 Å, so their couplings are either missing or taken in by others. The fit misses the energies by 0.00 meV per spin, where those energies span 1.6 meV per spin. The spins are Pu 3.0 μB, by the orders' net moments. Spin–orbit coupling is left out, and the functional describes the f moments of Pu badly, so what follows may be far from the truth.", "The chief couplings in meV, each with the first atom's number of such neighbours: Pu–Pu +0.33 (4 at 5.07 Å), +0.47 (2 at 5.49 Å), 0.00 (4 at 9.38 Å).", "All of one atom's couplings add up to: Pu +2.27 meV.", "In the model this order is stable against every small turn, so no spiral, canting or other order lies lower.", "In a classical Monte Carlo (UppASD) it orders at 4.4 K, against 8.8 K in mean field. In one direction its order has next to no stiffness, since its layers or chains are hardly coupled or since couplings cancel, and a lone layer or chain of such spins never quite orders. So the Monte Carlo's figure is only an estimate: the temperature at which the order spreads across the finite sample that was simulated, or across one of its layers. Whether and where the real crystal orders would depend on its anisotropy and on quantum fluctuations, which are left out. The Curie–Weiss temperature is +8.8 K for these classical spins.", "Magnons, by UppASD's linear spin-wave theory without anisotropy: their band is 2.3 meV wide, and the stiffness D of ħω = Dq² is 2.4 meV Å², the geometric mean of three principal values that run from 0.14 to 13. That is an exchange stiffness A of 0.02 pJ/m.", "The remaining notes are on the crystal's structure and ground state.", "The ground state's moments on plutonium are the spins alone, without the orbital moments that spin–orbit coupling brings. The real moments on plutonium, and their order, may be quite different, or they may vanish.", "The magnetic order is undecided, since the lowest states are too close to rank with confidence."]}, "run_times": {"this_property": ["r²SCAN+U single point, 4 runs (24 atoms, spin-polarised): from 12 s to 48 s (both of those: 32 k-points) on 16 vCPUs, summing to 1.9 min.", "r²SCAN+U single point, 6 runs (24 atoms, 24 k-points, spin-polarised): 67 s to 2.0 min each on 4 vCPUs (Intel Xeon), summing to 8.9 min.", "UppASD, classical Heisenberg Monte Carlo temperature scan with the model's ground state and spin waves (1 spin and 5 couplings per cell, supercells of some thousands of spins): 31 s on 16 vCPUs (AMD EPYC).", "Together these used 75 vCPU-minutes."]}}